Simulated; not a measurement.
{"formula": "AgAu4Zn2", "space_group": "I4/mmm", "property": "relaxed structure and formation energy", "method": {"name": "r²SCAN", "program": "dft", "known_error": "On alloys and other crystals with few anions or none in our tests, it missed measured formation enthalpies by 0.05 eV per atom and volumes by 1.5% on average. Its competing phases and elements may have used any of our builds. Put on one zero, their energies agreed within 0.13 meV per atom in nine of ten, but about one magnetic run in fifty ended in another state."}, "notes": ["A learned potential took the relaxation's first steps, and DFT finished it. No distortion of lower symmetry was looked for, except any that an order of spins or orbitals brings, so the crystal may be unstable against one.", "The values with spin–orbit coupling rest on a further run, with no atom moved. All the others leave it out.", "The hull is built from a list of measured and predicted phases of these elements, in the same method. Most of those were relaxed by a learned potential and then loosely by DFT, which in a few left the potential's cell as it was.", "In our tests the cohesive energies of 22 transition metals missed by 0.4 eV per atom on average, and a compound carries its elements' errors in proportion.", "The states at the Fermi level are averaged over about 0.1 eV.", "The formation energy is relative to fcc Ag, fcc Au and hcp Zn.", "Our list of phases has no other structure of this formula, so none was compared."], "structure": {"cell": {"a": 5.638, "c": 7.841}, "sites": [["Ag", "2a", 0, 0, 0], ["Au", "8f", 0.25, 0.25, 0.25], ["Zn", "4c", 0, 0.5, 0]], "relaxed_in": "r²SCAN", "before_relaxation": {"source": "a calculated one from the Alexandria database", "space_group": "I4/mmm", "cell": {"a": 5.658, "c": 8.082}, "sites": [["Ag", "2a", 0, 0, 0], ["Au", "8f", 0.25, 0.25, 0.25], ["Zn", "4c", 0, 0.5, 0]]}}, "values": {"formation_energy_eV_per_atom": -0.108, "energy_above_hull_meV_per_atom": 61, "cohesive_energy_eV_per_atom": 2.89, "band_gap_eV": 0.0, "states_at_fermi_level_per_eV_per_atom": 0.3, "unenhanced_sommerfeld_coefficient_mJ_per_K2_per_mol_of_atoms": 0.7, "density_g_per_cm3": 13.68, "volume_Å3_per_atom": 17.8, "magnetic_order": "none", "formation_energy_with_spin_orbit_eV_per_atom": -0.114, "band_gap_with_spin_orbit_eV": 0.0, "states_at_fermi_level_with_spin_orbit_per_eV_per_atom": 0.3, "dimensions_of_bonding": 3, "is_polar": false, "nearest_neighbours_Å": {"Ag–Au": 2.8, "Au–Zn": 2.8}, "neighbours": {"Ag": "8 Au at 2.80 Å and 4 Zn at 2.82 Å [cuboctahedron]", "Au": "2 Ag at 2.80 Å, 4 Zn at 2.80 Å and 4 Au at 2.82 Å", "Zn": "8 Au at 2.80 Å and 2 Ag at 2.82 Å"}, "shortest_distances_of_other_pairs_Å": {"Zn–Zn": 3.92}, "lowest_mixture_of_other_formulas": [{"formula": "AgAu2Zn", "space_group": "P4/mmm", "share_of_atoms": 0.571, "formation_energy_eV_per_atom": -0.162, "structure_is_by_analogy": true}, {"formula": "Au5Zn3", "space_group": "Ibam", "share_of_atoms": 0.286, "formation_energy_eV_per_atom": -0.192, "structure_is_from": "the Materials Project"}, {"formula": "Au3Zn", "space_group": "Cmce", "share_of_atoms": 0.143, "formation_energy_eV_per_atom": -0.149, "structure_is_from": "the Materials Project"}], "energy_above_that_mixture_meV_per_atom": 61}, "notes_on_the_results": {"notes": ["No lower state came from starting with parallel spins."]}, "run_times": {"relaxation_and_ground_state": ["The learned potential PET-MAD, first guess at the structure, which DFT may not use (7 atoms): 9 s on 4 vCPUs (AMD EPYC).", "r²SCAN single point, 5 runs (7 atoms): from 9 s (75 k-points, spin-polarised) to 12 s (9×9×9 k-mesh) on 4 vCPUs (AMD EPYC), summing to 50 s.", "r²SCAN relaxation (7 atoms, 7×7×7 k-mesh, 5 steps): 16 s on 4 vCPUs (AMD EPYC).", "r²SCAN relaxation (7 atoms, 9×9×9 k-mesh, 6 steps): 10 s on 16 vCPUs (AMD EPYC).", "r²SCAN single point with band energies (7 atoms, 7×7×7 k-mesh, bands at 163 k-points): 21 s on 4 vCPUs (AMD EPYC).", "r²SCAN single point with density of states (7 atoms, 192 k-points, 1,536-point k-mesh for the density of states): 20 s on 4 vCPUs (AMD EPYC).", "r²SCAN+SOC single point with density of states (7 atoms, 192 k-points, 1,536-point k-mesh for the density of states): 16 s on 16 vCPUs (AMD EPYC).", "Together these used 15 vCPU-minutes."]}}